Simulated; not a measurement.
{"formula": "CoGa3", "space_group": "P4_2/mnm", "property": "vacancy", "of": {"defect": "Ga vacancy", "site": ["Ga", "4c", 0, 0.5, 0], "charge": 0}, "method": {"name": "r²SCAN supercell, relaxed in a fixed cell", "program": "dft", "known_error": "In 25 pure metals the vacancy's energy was 0.3 eV from the measured one on average and up to 1.1 eV off; no alloy or metallic compound was checked, and of magnetic compounds only two oxides, whose O vacancies were 0.3 and 0.9 eV too high."}, "notes": ["It is in a supercell of 64 atoms that repeats every 10.8 Å.", "In the compound the chemical potential of Ga is at most its element's, and wherever it is lower, the vacancy costs less by as much.", "An element's sites are numbered in the order in which the structure lists them."], "structure": {"cell": {"a": 6.179, "c": 6.404}, "sites": [["Co", "4f", 0.156, 0.156, 0], ["Ga", "4c", 0, 0.5, 0], ["Ga", "8j", 0.348, 0.348, 0.2577]], "relaxed_in": "r²SCAN", "starting_structure": "a measured one from the Crystallography Open Database"}, "values": {"formation_energy_with_its_atom_put_in_its_element_eV": 0.53, "the_same_with_no_atom_moved_eV": 1.4, "element_as": "α-Ga (space group Cmce)", "change_of_net_moment_muB": 0.0}, "ground_state": {"method": "r²SCAN", "program": "dft", "energy_above_hull_meV_per_atom": 0, "magnetic_order": "none"}, "notes_on_the_results": {"notes": ["Of the sites that DFT relaxed, the cheapest is Ga1.", "Relaxing moves the nearest atoms: 2 Co by 0.18 Å outwards on average.", "A learned potential (PET-OMat) gave DFT its first guesses, and found no other low minimum by pushing the atoms around this vacancy. Also relaxed: Ga2 from its first guess, 0.43 eV higher (its largest move is Ga's 0.28 Å); Ga2 from a pushed guess, 0.72 eV higher (its largest move is Co's 2.06 Å and its shortest new contact is Co–Ga at 2.53 Å)."]}, "run_times": {"this_property": ["The learned potential PET-OMat, relaxations of a supercell with a vacancy (63 atoms, 2 defect positions): 40 s on 16 vCPUs (Intel Xeon).", "r²SCAN relaxation in a fixed cell, 5 runs (3×3×3 k-mesh): from 6.6 min (63 atoms, 6 steps) to 47 min (63 atoms, spin-polarised, 7 steps) on 16 vCPUs, summing to 93 min.", "r²SCAN single point, 10 runs: from 15 s (16 atoms, 768 k-points) to 35 min (63 atoms, 3×3×3 k-mesh, spin-polarised) on 16 vCPUs, summing to 2.2 h.", "r²SCAN single point (16 atoms, 108 k-points): 9 s on 4 vCPUs (AMD EPYC).", "Together these used 61 vCPU-hours.", "Its runs, timed or not, include those on the perfect crystal, but not any shared ones behind its element's energy."]}}